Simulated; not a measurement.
{"formula": "TiCr2", "space_group": "P6_3/mmc", "property": "the elastic constants, and the bulk, shear and Young's moduli", "method": {"name": "small strains, starting from the crystal as relaxed in optB86b-vdW", "program": "VASP 6.6.1", "run_in": "optB86b-vdW", "as_run": ["VASP strained the relaxed crystal, in optB86b-vdW."], "in_general": "The cell is strained slightly along each independent direction, its atoms are relaxed, and the elastic constants are read from the stresses, in the ground state's own method and magnetic order. The moduli are Hill's means for a dense polycrystal at 0 K. They say how a perfect crystal gives at first, and nothing of when it yields or breaks. Our DFT code, VASP or ABINIT gives the forces and stresses, and our own scripts fit the constants to them. Outside our DFT code they also relax the atoms, and they correct VASP's stress for its cutoff."}, "notes": ["VASP strained the relaxed crystal, in optB86b-vdW."], "values": {"bulk_modulus_in_GPa": 208, "shear_modulus_in_GPa": 71, "Young's_modulus_in_GPa": 191}, "structure": {"cell": {"a": 4.845, "c": 7.77}, "sites": [["Ti", "4f", "1/3", "2/3", 0.0605], ["Cr", "2a", 0, 0, 0], ["Cr", "6h", 0.8301, 0.6602, 0.25]], "relaxed_in": "optB86b-vdW", "starting_structure": "a measured one from the Crystallography Open Database"}, "notes_on_the_results": {"notes": ["Elastic constants in GPa (atoms relaxed under strains of about 2%, x along a and y in the plane of a and b): C₁₁ = 325, C₁₂ = 149, C₁₃ = 155, C₃₃ = 301, C₄₄ = 55.6.", "A polycrystal, by Hill's mean: bulk modulus 208 GPa, shear modulus 71.0 GPa, Young's modulus 191 GPa, Poisson's ratio 0.35."]}, "run_times": {"this_calculation": ["The learned potential PET-OMat, finite-difference Hessian to precondition DFT's relaxation, 4 runs (12 atoms): 9 to 11 s each on 4 vCPUs (AMD EPYC), summing to 39 s.", "VASP, optB86b-vdW relaxation in a fixed cell for the elastic constants, 4 runs (12 atoms, 1,152 k-points, 2 steps): 10 to 56 min each on 16 vCPUs, summing to 2.1 h.", "Together these used 33 vCPU-hours."]}}